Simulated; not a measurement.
{"material": "amorphous SiO₂/largely crystalline HfO₂ with an oxide layer of 50% Ce and 50% Sn", "family": "dipole layers between amorphous silica and largely crystalline hafnia", "design": {"dopant": "Sn", "codopant": "Ce", "share": 50}, "added_cations_1e14_per_cm2": {"Ce": 3.63, "Sn": 3.63}, "method": "Learned potentials made this structure. NEP89 quenched the two films, and PET-MAD relaxed them, and then, with every mass set to 25 u, melted the middle of the stack at 5000 K, held it at 3200 K for 4.5 ps, cooled it to 1400 K in 9 ps and then to 100 K, and relaxed it. r²SCAN at 500 eV (PAW, Γ point, dipole correction) then relaxed it for up to 12 steps, towards 0.12 eV/Å. Atoms tagged 0 stayed where the potentials put them, and those tagged 2 moved as one body. The undoped stacks' and crystalline oxides' values were calculated beforehand in the DFT code, with the same PAW files. A threshold shift is the vacuum step of a blank, which is the same stack with a layer of HfO₂, less this stack's.", "check_against_measurements": "This method missed its check: for six elements, differences between mean shifts were 0.32 V off, where 0.25 was allowed and predicting no change gives 0.44. That supports a large change's direction, and not its size. The other quantities are unchecked. No measured shift was compared for Ce. No measured shift was compared for Sn.", "limits": "There is no silicon channel, gate metal or fixed charge, and the layer was put at the interface by hand. The potentials have no explicit long-range electrostatics. PET-MAD's energies favour large dipoles more than r²SCAN's do, so it probably exaggerates differences between layers. The slab's free faces can set its gap. The melt's height is fixed by an assumed volume for each oxide, which the added thickness mostly repeats.", "note": "This is one small glass. Its step scatters from glass to glass by 0.6 to 1.2 V, depending on the layer, so only the mean of many is a prediction. A state's shares are as the DFT code divides it among the atoms, and another division would give other shares.", "zero_of_the_shifts": "The blank only adds HfO₂ to HfO₂, which should shift nothing, yet its vacuum step lies 0.26 ± 0.05 V from that of the stack with no layer, for an unknown cause. So the zero of these shifts is unsure by about that much, and those from the blank were mostly more negative than the measured ones.", "threshold_shift_of_all_cells_V": {"mean": -0.331, "standard_error": 0.055, "cells": 119, "mean_from_the_stack_with_no_layer": -0.073}, "r2SCAN": {"vacuum_step_hafnia_less_silica_eV": -0.556, "slab_gap_eV": 0.642, "highest_filled_state_shares": {"Si": 0.0, "O": 0.93, "Hf": 0.06, "Sn": 0.0, "Ce": 0.0}, "lowest_empty_state_shares": {"Si": 0.0, "O": 0.03, "Hf": 0.0, "Sn": 0.0, "Ce": 0.97}, "threshold_shift_V": -1.585, "largest_force_left_eV_per_angstrom": 0.104, "dopants": {"Ce": {"effective_coordination_number": 5.15, "oxygen_bond_angstrom": 2.262, "share_of_its_oxygens_on_Si": 0.73, "share_of_its_oxygens_on_Hf": 0.32}, "Sn": {"effective_coordination_number": 4.99, "oxygen_bond_angstrom": 2.042, "share_of_its_oxygens_on_Si": 0.56, "share_of_its_oxygens_on_Hf": 0.39}}, "Si_O_Si_bridges": 37, "oxygens_on_one_Si": 22, "O_O_bonds": 0}, "structure_from_the_learned_potentials": {"cell_angstrom": [10.5, 10.5, 30.0], "elements": "Si Si O O O Si O Si Si O O Si O O Si O O O O O O Si O O Si Si Si Si O O O Si O O O O Si O Si O O O O O Si O O O Si O O Si O Si O O Si O O O Si O Si O O O O O Si O Si O Hf O Hf O O O O O O O O O Hf Hf Hf Hf O O O O O O O Hf Hf Hf O O O O O Hf Hf O O O O Hf O Hf O O O Hf O Hf Hf O Hf O O Hf O O O O Hf Hf Hf O Hf O O O O O Hf O Hf O O O O O Sn Sn O O O O O O Ce O Ce O Sn Ce O O O O Ce O Sn O", "tags": "110100111011100001001011010000100110001000000011011111000101111100111011111111111121212121222112112221222221222212122122121212212121112121111222111111111111111111111111", "positions_angstrom": [[9.528, 5.859, 11.465], [5.708, 7.519, 9.823], [6.332, 1.3, 5.5], [5.788, 0.738, 12.177], [5.314, 8.679, 8.707], [4.929, 1.329, 6.353], [4.172, 0.046, 10.241], [7.428, 3.905, 10.778], [1.312, 6.864, 13.112], [9.841, 3.925, 7.227], [7.716, 2.447, 11.512], [10.001, 5.179, 17.657], [0.69, 3.285, 11.936], [1.359, 10.039, 5.746], [8.41, 9.022, 7.694], [3.289, 8.158, 5.927], [5.456, 6.79, 6.723], [5.856, 4.261, 10.859], [3.045, 9.826, 7.939], [9.927, 9.384, 7.265], [4.411, 6.599, 10.318], [8.284, 3.799, 7.688], [3.716, 2.352, 11.668], [10.327, 6.447, 16.72], [10.483, 0.13, 6.392], [5.577, 7.225, 14.684], [7.74, 1.018, 6.274], [6.879, 6.454, 7.417], [4.402, 2.863, 6.434], [0.426, 1.409, 7.262], [2.416, 4.297, 16.829], [3.821, 6.833, 6.706], [3.861, 0.31, 5.663], [0.162, 0.459, 12.941], [10.418, 5.235, 10.28], [8.003, 7.577, 7.089], [0.567, 2.962, 7.653], [3.082, 6.84, 8.184], [0.896, 3.973, 10.492], [7.867, 2.301, 7.261], [8.279, 9.181, 9.286], [9.19, 0.723, 5.52], [6.716, 6.516, 9.037], [3.444, 5.372, 6.079], [4.472, 10.071, 8.713], [1.948, 3.514, 7.079], [9.743, 8.929, 14.406], [10.402, 6.051, 12.815], [2.856, 9.693, 6.309], [8.268, 4.901, 11.767], [9.702, 1.14, 15.74], [3.374, 5.744, 9.35], [6.568, 8.212, 11.015], [10.212, 9.391, 12.904], [8.104, 3.951, 9.28], [0.556, 2.949, 9.271], [3.469, 4.04, 7.029], [8.87, 9.443, 11.931], [7.447, 10.14, 7.056], [5.578, 5.986, 13.567], [6.801, 1.853, 12.748], [3.37, 10.436, 12.806], [2.722, 3.236, 15.646], [2.611, 6.042, 12.622], [3.98, 4.497, 8.534], [5.157, 0.792, 7.887], [2.365, 4.841, 10.29], [5.459, 6.174, 16.002], [4.217, 0.799, 11.707], [7.414, 4.981, 6.993], [8.172, 8.555, 10.78], [9.013, 7.208, 10.797], [7.744, 6.442, 20.35], [3.156, 1.809, 16.373], [7.633, 1.685, 20.357], [8.421, 5.318, 18.263], [0.71, 5.105, 18.767], [7.846, 1.264, 13.847], [9.848, 3.714, 16.963], [9.366, 7.995, 20.858], [6.602, 10.297, 17.457], [9.233, 0.251, 19.979], [2.402, 9.591, 24.492], [5.807, 7.992, 20.836], [2.4, 2.907, 22.966], [2.495, 3.904, 19.04], [5.9, 8.156, 22.972], [9.458, 9.023, 19.051], [4.15, 6.752, 22.486], [7.637, 8.046, 18.93], [9.402, 9.587, 24.497], [7.65, 9.274, 22.679], [2.4, 1.531, 24.439], [2.454, 5.31, 20.589], [0.629, 7.894, 19.076], [4.152, 0.242, 24.064], [2.426, 9.073, 19.112], [0.428, 8.203, 16.026], [2.401, 6.781, 24.441], [0.65, 9.274, 22.676], [0.653, 6.753, 22.485], [2.338, 0.141, 20.456], [0.65, 4.024, 22.673], [5.9, 2.908, 22.966], [7.652, 0.24, 24.065], [2.398, 4.339, 24.493], [7.649, 6.754, 22.486], [5.868, 2.594, 20.913], [4.149, 1.503, 22.482], [7.651, 5.491, 24.065], [0.653, 1.502, 22.481], [9.401, 2.907, 22.966], [3.857, 5.393, 18.548], [5.902, 4.336, 24.495], [6.02, 5.476, 20.307], [4.15, 5.491, 24.067], [7.652, 1.503, 22.482], [5.885, 9.116, 19.075], [0.651, 5.49, 24.064], [9.401, 6.778, 24.439], [0.618, 1.35, 20.219], [4.151, 4.025, 22.678], [2.514, 7.907, 20.789], [9.401, 8.157, 22.97], [7.82, 4.286, 15.273], [4.154, 9.277, 22.675], [9.401, 1.527, 24.435], [1.137, 2.33, 18.482], [2.402, 8.157, 22.969], [4.187, 1.323, 20.371], [0.652, 0.242, 24.062], [7.366, 2.238, 18.446], [4.284, 6.448, 20.35], [9.412, 5.464, 20.71], [5.9, 9.585, 24.5], [6.083, 0.205, 20.258], [9.401, 4.337, 24.493], [0.787, 10.343, 18.358], [5.102, 1.345, 17.257], [4.136, 10.428, 18.592], [0.644, 6.381, 20.467], [5.902, 1.525, 24.433], [7.651, 4.025, 22.676], [5.898, 6.776, 24.441], [9.284, 9.08, 16.968], [0.927, 8.372, 12.467], [0.953, 1.203, 16.742], [3.506, 9.984, 14.705], [4.246, 7.876, 18.756], [4.149, 8.05, 14.845], [3.772, 3.984, 14.643], [2.211, 8.167, 17.141], [4.12, 2.532, 18.779], [1.486, 7.117, 14.706], [3.336, 6.432, 16.769], [5.825, 3.131, 16.539], [7.859, 10.01, 15.559], [5.086, 0.353, 15.462], [5.883, 4.352, 14.903], [4.12, 4.426, 12.168], [9.459, 2.572, 20.822], [6.797, 8.26, 14.763], [2.368, 2.657, 20.765], [5.896, 3.091, 13.333], [10.049, 2.288, 13.646], [1.682, 10.102, 15.525], [7.833, 3.646, 17.169], [1.319, 2.659, 15.019]]}, "structure_after_r2SCAN": {"cell_angstrom": [10.5, 10.5, 30.0], "elements": "Si Si O O O Si O Si Si O O Si O O Si O O O O O O Si O O Si Si Si Si O O O Si O O O O Si O Si O O O O O Si O O O Si O O Si O Si O O Si O O O Si O Si O O O O O Si O Si O Hf O Hf O O O O O O O O O Hf Hf Hf Hf O O O O O O O Hf Hf Hf O O O O O Hf Hf O O O O Hf O Hf O O O Hf O Hf Hf O Hf O O Hf O O O O Hf Hf Hf O Hf O O O O O Hf O Hf O O O O O Sn Sn O O O O O O Ce O Ce O Sn Ce O O O O Ce O Sn O", "tags": "110100111011100001001011010000100110001000000011011111000101111100111011111111111121212121222112112221222221222212122122121212212121112121111222111111111111111111111111", "positions_angstrom": [[9.564, 5.882, 11.456], [5.718, 7.526, 9.819], [6.332, 1.3, 5.5], [5.826, 0.741, 12.123], [5.314, 8.679, 8.707], [4.929, 1.329, 6.353], [4.171, 0.061, 10.217], [7.478, 3.911, 10.774], [1.383, 7.003, 12.956], [9.841, 3.925, 7.227], [7.747, 2.422, 11.422], [10.245, 5.32, 17.425], [0.748, 3.382, 11.9], [1.359, 10.039, 5.746], [8.41, 9.022, 7.694], [3.289, 8.158, 5.927], [5.456, 6.79, 6.723], [5.92, 4.315, 10.848], [3.045, 9.826, 7.939], [9.927, 9.384, 7.265], [4.43, 6.589, 10.305], [8.284, 3.799, 7.688], [3.767, 2.382, 11.616], [10.563, 6.6, 16.506], [10.483, 0.13, 6.392], [5.797, 7.307, 14.453], [7.74, 1.018, 6.274], [6.879, 6.454, 7.417], [4.402, 2.863, 6.434], [0.426, 1.409, 7.262], [2.6, 4.474, 16.632], [3.821, 6.833, 6.706], [3.861, 0.31, 5.663], [0.203, 0.581, 12.766], [10.424, 5.281, 10.232], [8.003, 7.577, 7.089], [0.567, 2.962, 7.653], [3.082, 6.84, 8.184], [0.91, 4.024, 10.436], [7.867, 2.301, 7.261], [8.279, 9.181, 9.286], [9.19, 0.723, 5.52], [6.716, 6.516, 9.037], [3.444, 5.372, 6.079], [4.472, 10.071, 8.713], [1.948, 3.514, 7.079], [9.918, 9.064, 14.276], [10.489, 6.128, 12.761], [2.856, 9.693, 6.309], [8.372, 4.84, 11.794], [9.886, 1.308, 15.579], [3.387, 5.758, 9.334], [6.554, 8.237, 11.018], [10.293, 9.507, 12.745], [8.104, 3.951, 9.28], [0.556, 2.949, 9.271], [3.469, 4.04, 7.029], [8.883, 9.5, 11.88], [7.447, 10.14, 7.056], [5.748, 6.056, 13.36], [6.851, 1.854, 12.673], [3.401, 10.457, 12.728], [2.899, 3.397, 15.468], [2.664, 6.148, 12.476], [3.98, 4.497, 8.534], [5.157, 0.792, 7.887], [2.364, 4.869, 10.253], [5.746, 6.282, 15.795], [4.253, 0.827, 11.655], [7.414, 4.981, 6.993], [8.158, 8.573, 10.779], [8.952, 7.2, 10.82], [8.0, 6.616, 20.13], [3.356, 1.984, 16.188], [7.887, 1.866, 20.127], [8.655, 5.436, 18.006], [0.947, 5.266, 18.539], [7.918, 1.306, 13.765], [10.102, 3.867, 16.696], [9.647, 8.159, 20.616], [6.819, 10.422, 17.197], [9.499, 0.425, 19.78], [2.665, 9.781, 24.248], [6.044, 8.18, 20.6], [2.663, 3.097, 22.723], [2.726, 4.064, 18.834], [6.162, 8.346, 22.729], [9.711, 9.2, 18.855], [4.413, 6.942, 22.243], [7.89, 8.223, 18.713], [9.664, 9.777, 24.253], [7.913, 9.464, 22.436], [2.662, 1.72, 24.195], [2.704, 5.498, 20.351], [0.883, 8.06, 18.789], [4.415, 0.431, 23.82], [2.684, 9.253, 18.883], [0.651, 8.388, 15.897], [2.663, 6.971, 24.198], [0.913, 9.464, 22.433], [0.916, 6.943, 22.242], [2.576, 0.319, 20.205], [0.913, 4.214, 22.43], [6.163, 3.097, 22.723], [7.914, 0.43, 23.821], [2.661, 4.529, 24.25], [7.912, 6.944, 22.242], [6.126, 2.774, 20.653], [4.412, 1.693, 22.239], [7.914, 5.68, 23.822], [0.916, 1.692, 22.237], [9.664, 3.096, 22.723], [4.119, 5.531, 18.322], [6.165, 4.525, 24.252], [6.271, 5.664, 20.073], [4.413, 5.681, 23.824], [7.915, 1.692, 22.238], [6.131, 9.264, 18.857], [0.914, 5.68, 23.821], [9.664, 6.967, 24.196], [0.852, 1.534, 20.038], [4.414, 4.215, 22.435], [2.768, 8.091, 20.535], [9.664, 8.346, 22.727], [8.064, 4.301, 14.988], [4.416, 9.467, 22.432], [9.663, 1.716, 24.192], [1.358, 2.497, 18.279], [2.664, 8.347, 22.726], [4.449, 1.501, 20.15], [0.914, 0.431, 23.819], [7.629, 2.332, 18.172], [4.538, 6.619, 20.128], [9.663, 5.638, 20.456], [6.163, 9.775, 24.257], [6.347, 0.39, 19.984], [9.664, 4.527, 24.25], [1.019, 10.486, 18.106], [5.305, 1.498, 17.048], [4.386, 10.589, 18.377], [0.889, 6.563, 20.226], [6.164, 1.715, 24.19], [7.914, 4.215, 22.433], [6.161, 6.966, 24.198], [9.48, 9.239, 16.786], [0.947, 8.456, 12.236], [1.16, 1.376, 16.565], [3.659, 10.018, 14.599], [4.5, 8.025, 18.499], [4.368, 8.117, 14.652], [3.948, 4.158, 14.48], [2.519, 8.344, 16.886], [4.347, 2.689, 18.548], [1.662, 7.364, 14.506], [3.603, 6.568, 16.58], [6.051, 3.285, 16.341], [8.037, 10.073, 15.38], [5.225, 0.442, 15.286], [6.113, 4.466, 14.703], [4.155, 4.471, 12.095], [9.71, 2.767, 20.569], [7.01, 8.34, 14.48], [2.623, 2.839, 20.538], [5.973, 3.104, 13.243], [10.129, 2.413, 13.586], [1.84, 10.28, 15.365], [8.094, 3.76, 16.925], [1.504, 2.824, 14.837]]}, "run_times": ["melt and quench of 2 cells with the learned potential PET-MAD, 64 runs (168 atoms): 2,200 to 5,643 s each on 4 vCPUs (AMD EPYC, Intel Xeon).", "r²SCAN relaxation, 127 runs (168 atoms): 482 to 7,716 s each on 16 vCPUs (AMD EPYC, Intel Xeon).", "HSE06 single point, 4 runs (168 atoms): 494 to 1,278 s each on 16 vCPUs (AMD EPYC, Intel Xeon)."]}